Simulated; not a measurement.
{"formula": "NaTlIrF6", "space_group": "P-31c", "property": "refractive index and optical absorption", "method": {"name": "r²SCAN by independent particles, moved to HSE06's gap, without excitons, local fields, phonons or spin–orbit coupling", "program": "dft", "known_error": "We have no test on magnets, and in our tests on 54 other crystals with direct gaps over 1.2 eV, it missed the refractive index measured below the gap by 3% on average."}, "notes": ["Spin–orbit coupling, which is left out, may change the gap and this spectrum.", "The onsets share the error of HSE06's gap. In our one test on a magnet of a 4d or 5d metal HSE06's gap was about 2 eV wider than the measured one, and in 44 magnetic insulators of 3d metals it missed by 0.7 eV on average.", "Coordinates of k are in the reciprocal axes of the conventional cell.", "The remaining notes are on the crystal's structure and ground state.", "The magnetic orders were compared without spin–orbit coupling, which is strong on Ir, and can change which is lowest.", "r²SCAN can choose the wrong magnetic order, or give one to a crystal that really has none."], "caution": "Some of these results are doubtful; see the notes after them.", "structure": {"cell": {"a": 5.704, "c": 11.625}, "sites": [["Na", "2c", "1/3", "2/3", 0.25], ["Tl", "2b", 0, 0, 0], ["Ir", "2d", "2/3", "1/3", 0.25], ["F", "12i", 0.0471, 0.3889, 0.6554]], "relaxed_in": "r²SCAN", "starting_structure": "a calculated one from the Alexandria database"}, "values": {"refractive_index_at_long_wavelengths": 1.61, "electronic_permittivity": 2.6, "refractive_index_at_589_nm": 1.66, "refractive_index_at_589_nm_by_polarisation": {"across c": 1.65, "along c": 1.68}, "birefringence_at_long_wavelengths": 0.008, "birefringence_at_589_nm": 0.033, "abbe_number": null, "onset_of_direct_absorption_at_1_per_μm_eV": 1.95, "onset_above_band_gap_eV": 0.04, "onset_of_direct_absorption_at_10_per_μm_eV": 5.78, "direct_absorption_at_589_nm_per_μm": 5.4, "efficiency_of_an_ideal_solar_cell_0.5_μm_thick_by_direct_absorption_percent": 8.5}, "ground_state": {"method": "r²SCAN", "program": "dft", "energy_above_hull_meV_per_atom": 29, "magnetic_order": "ferromagnetic", "kind_of_order_is_decided_in_this_method": false}, "notes_on_the_results": {"notes": ["Every transition is moved up by 1.48 eV, which makes the least direct gap 1.95 eV, as in HSE06. The band gap in HSE06 is 1.91 eV, and without phonons nothing is absorbed between the two.", "The transition across r²SCAN's least direct gap, at a point near k = (0.66, −0.33, 0.34), is forbidden or nearly so: its Kane energy 2|p|²/m is under 0.01 eV. No transition at that point up to 3.0 eV higher has a mean Kane energy of 1 eV.", "The polarisations' onsets lie close together: their spread, from where one reaches 1 per μm to where all do, is 0.05 eV.", "Up to 9 eV, the mean ε₂, smoothed by 0.1 eV, has 6 peaks, of which the lowest in energy and the most prominent are 0.54 at 2.1 eV, 2.1 at 5.9 eV, 2.5 at 6.8 eV and 4.1 at 8.8 eV.", "Light of 589 nm lies above the direct gap, so the index there is the real part of a complex one, which we haven't tested and which can change fast with the wavelength. The mean index doesn't rise from 656 nm to 486, where it is 1.72 and 1.60, so it has no Abbe number.", "Sunlight (AM1.5G) offers 16.7 mA/cm² above the band gap of 1.91 eV, of which a film 500 nm thick on a mirror, with no reflection at its front, absorbs 5.8. With only the radiative loss of a perfect absorber with that gap, a film's efficiency would be 8.5%. That is as uncertain as the absorption near the edge.", "The shift exceeds the gap that it corrects, so the strength of the absorption near the edge is uncertain. Where that absorption is strong, the index is uncertain too, even at long wavelengths. In a magnet one shift for all transitions is crude, and those within an ion's own shell, which colour many such crystals, are missing. With Tl, spin–orbit coupling could lower the edge by anything from almost nothing to about 1.2 eV, and no value from this spectrum is corrected for that. If p, d or f levels of Tl and Ir form a band edge, spin–orbit coupling mixes them, which can brighten a weak or forbidden transition, though not one that parity forbids.", "The remaining notes are on the crystal's structure and ground state.", "The magnetic order is undecided, since the lowest states are too close to rank with confidence.", "The gap depends on the order: in r²SCAN and on the same k-points, another state, with opposed spins and no net moment, has a gap that is 0.08 eV wider.", "Without a U, the gap in r²SCAN of a compound with moments on an open d shell can be several times too narrow.", "Spin–orbit coupling takes the ground state's largest spin moment from 0.53 to 0.32 μB."]}, "run_times": {"this_property": ["HSE06 single point with band energies (18 atoms, 32 k-points, bands at 1 k-point, spin-polarised): 69 s on 16 vCPUs (AMD EPYC).", "PBEsol+U single point, 2 runs (18 atoms, 12 k-points, spin-polarised): 4 to 5 s each on 4 vCPUs (AMD EPYC).", "PBEsol+U search for the lowest filling of the orbitals (18 atoms, 12 k-points, spin-polarised, light settings): 34 s on 4 vCPUs (AMD EPYC).", "HSE06 single point with band energies (18 atoms, 32 k-points, bands at 1 k-point, spin-polarised): 51 s on 16 vCPUs (Intel Xeon).", "r²SCAN single point with independent-particle optics (18 atoms, 150 k-points, 75-point k-mesh for the optics, 157 bands, k·p interpolation between the k-points, spin-polarised): 23 s on 16 vCPUs (AMD EPYC).", "r²SCAN single point with independent-particle optics (18 atoms, 150 k-points, 1 k-point for the optics, 32 empty bands, spin-polarised): 30 s on 16 vCPUs (Intel Xeon).", "Together these used 49 vCPU-minutes."]}}